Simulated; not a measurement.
{"formula": "MgVRh2", "space_group": "Fm-3m", "property": "orbital make-up of the electronic states", "method": {"name": "r²SCAN, with Löwdin's projections of the states", "program": "our DFT code", "known_error": "In our tests on 61 crystals, our DFT code and VASP agreed within 0.05 eV on a centre and 1 point on a share nine times in ten, but another choice of orbitals often changes a share by 10 to 60% of itself, and typically moves a centre by 0.1 eV, or by 0.3 for an early metal's d and 0.7 for a metal's p."}, "notes": ["Our DFT code projects the states on free atoms' orbitals, made orthogonal by Löwdin's method, and our own script averages over energy, so counts and shares are approximate.", "A shell's centre is the mean energy of the middle 80% of its filled states, over all its element's atoms, and its marks are the means around their 10% and 90% points. Its count includes its share of the bonds, so a formally empty shell has one too.", "Energies are from the Fermi level, and states are counted down to −12 eV, or −17 for V 3d. A shell may have gaps between its marks, so its centre is a mean and needn't be a level. Weight in a distant band can pull a mark far out, and the centre too.", "Densities of states are of both spins, and are converged to about 5%, except beside narrow peaks and in dips. Those at the Fermi level are averaged over about 0.1 eV, so beside a steep edge they take in its tail.", "The rest of the states lies in shells that aren't named, such as most elements' outer s, or in no orbital, as between the atoms. Most metals' empty p shells aren't projected on, so their neighbours' counts and shares take in part of that weight.", "The remaining notes are on the crystal's structure and ground state.", "r²SCAN can give a metal moments that are too large, or that the real one lacks, and can choose the wrong order."], "caution": "The crystal's structure or ground state is in some doubt; see the notes after the results.", "values": {"filled_shells": {"V 3d": {"electrons_per_atom": 3.8, "centre_eV": -2.29, "lower_mark_eV": -4.5, "upper_mark_eV": -0.2}, "Rh 4d": {"electrons_per_atom": 8.5, "centre_eV": -3.09, "lower_mark_eV": -4.6, "upper_mark_eV": -1.5}}, "states_at_the_fermi_level_per_eV_per_atom": 0.7, "mean_states_per_eV_per_atom_in_ranges_from_the_fermi_level": {"−1.5 to 0 eV": 0.58, "−0.3 to 0 eV": 0.84, "0 to 0.3 eV": 0.74, "0 to 1.5 eV": 1.03}, "shares_at_the_fermi_level_percent": {"V 3d": 52, "Rh 4d": 38, "the rest": 9}, "states_at_the_fermi_level_per_eV_per_atom_of_its_element": {"V 3d": 1.47, "Rh 4d": 0.54}}, "structure": {"cell": {"a": 6.082}, "sites": [["Mg", "4a", 0, 0, 0], ["V", "4b", 0.5, 0.5, 0.5], ["Rh", "8c", 0.25, 0.25, 0.25]], "relaxed_in": "r²SCAN", "starting_structure": "a calculated one from the Materials Project"}, "ground_state": {"method": "r²SCAN", "program": "our DFT code", "energy_above_hull_meV_per_atom": 63, "magnetic_order": "antiferromagnetic"}, "notes_on_the_results": {"notes": ["Within 1.5 eV of the Fermi level the density of states, per eV and atom and averaged over about 0.1 eV, is highest (1.28) at +0.40 eV. Within 1.5 eV of the Fermi level it is lowest (0.20) at −0.40 eV.", "The remaining notes are on the crystal's structure and ground state.", "Another structure of this formula, one from Alexandria in space group P4/mmm, lies 44 meV per atom below the crystal.", "A non-collinear magnetic order, of which none was calculated, is likely to be lower.", "In its magnetic order, a distortion strains the crystal by up to 1.5%, which is averaged out in the structure that is given."]}, "run_times": {"this_property": ["Our DFT code, r²SCAN single point with density of states (16 atoms, 7×7×7 k-mesh, 12×12×12 k-mesh for the density of states, spin-polarised): 2.1 min on 16 vCPUs (Intel Xeon)."]}}